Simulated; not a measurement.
{"material": "amorphous SiO₂/largely crystalline HfO₂ with an oxide layer of 75% Sn and 25% W", "family": "dipole layers between amorphous silica and largely crystalline hafnia", "design": {"dopant": "Sn", "codopant": "W", "share": 25}, "added_cations_1e14_per_cm2": {"Sn": 5.44, "W": 1.81}, "method": "Learned potentials made this structure. NEP89 quenched the two films, and PET-MAD relaxed them, and then, with every mass set to 25 u, melted the middle of the stack at 5000 K, held it at 3200 K for 4.5 ps, cooled it to 1400 K in 9 ps and then to 100 K, and relaxed it. r²SCAN at 500 eV (PAW, Γ point, dipole correction) then relaxed it for up to 12 steps, towards 0.12 eV/Å. Atoms tagged 0 stayed where the potentials put them, and those tagged 2 moved as one body. The undoped stacks' and crystalline oxides' values were calculated beforehand in the DFT code, with the same PAW files. A threshold shift is the vacuum step of a blank, which is the same stack with a layer of HfO₂, less this stack's.", "check_against_measurements": "This method missed its check: for six elements, differences between mean shifts were 0.32 V off, where 0.25 was allowed and predicting no change gives 0.44. That supports a large change's direction, and not its size. The other quantities are unchecked. No measured shift was compared for Sn. No measured shift was compared for W.", "limits": "There is no silicon channel, gate metal or fixed charge, and the layer was put at the interface by hand. The potentials have no explicit long-range electrostatics. PET-MAD's energies favour large dipoles more than r²SCAN's do, so it probably exaggerates differences between layers. The slab's free faces can set its gap. The melt's height is fixed by an assumed volume for each oxide, which the added thickness mostly repeats.", "note": "This is one small glass. Its step scatters from glass to glass by 0.6 to 1.2 V, depending on the layer, so only the mean of many is a prediction. A state's shares are as the DFT code divides it among the atoms, and another division would give other shares.", "zero_of_the_shifts": "The blank only adds HfO₂ to HfO₂, which should shift nothing, yet its vacuum step lies 0.26 ± 0.05 V from that of the stack with no layer, for an unknown cause. So the zero of these shifts is unsure by about that much, and those from the blank were mostly more negative than the measured ones. This layer's mean shift is negative from the blank and positive from the stack with no layer, so the calculation doesn't show which way it moves a threshold.", "threshold_shift_of_all_cells_V": {"mean": -0.111, "standard_error": 0.076, "cells": 116, "mean_from_the_stack_with_no_layer": 0.153}, "r2SCAN": {"vacuum_step_hafnia_less_silica_eV": -2.372, "slab_gap_eV": 2.444, "highest_filled_state_shares": {"O": 0.96, "Si": 0.04, "Hf": 0.0, "Sn": 0.0, "W": 0.0}, "lowest_empty_state_shares": {"O": 0.54, "Si": 0.03, "Hf": 0.03, "Sn": 0.31, "W": 0.1}, "threshold_shift_V": 1.356, "largest_force_left_eV_per_angstrom": 0.101, "dopants": {"Sn": {"effective_coordination_number": 5.05, "oxygen_bond_angstrom": 2.054, "share_of_its_oxygens_on_Si": 0.4, "share_of_its_oxygens_on_Hf": 0.6}, "W": {"effective_coordination_number": 4.28, "oxygen_bond_angstrom": 1.806, "share_of_its_oxygens_on_Si": 0.11, "share_of_its_oxygens_on_Hf": 0.56}}, "Si_O_Si_bridges": 41, "oxygens_on_one_Si": 14, "O_O_bonds": 0}, "structure_from_the_learned_potentials": {"cell_angstrom": [10.5, 10.5, 30.0], "elements": "O Si O O O Si Si Si Si O O Si O O O O Si O O O O O O Si O Si O O O O O Si O O O O Si O O Si O O Si O Si Si O O O Si Si Si Si O Si Si O Si O O O Si Si O O O O O O O O O O Hf O O O Hf Hf Hf O O O Hf O O O O Hf Hf Hf Hf O Hf Hf O O O O O Hf Hf O O O Hf Hf Hf O O O O O O O Hf O O O O O O O Hf O O Hf Hf Hf O O Hf O O O O Hf O O O O O O Hf O O Sn O O O O O O O Sn O O O Sn O Sn Sn W O O W O O Sn O", "tags": "10011101111111000001100011010111011110101011100001010001110100000111000122221112212121111111212211222121222122221112111221121212211122112211221211111111111111111111111111", "positions_angstrom": [[5.535, 8.002, 13.015], [4.524, 10.298, 6.029], [1.972, 4.996, 6.575], [3.258, 0.182, 9.795], [2.593, 3.101, 10.849], [2.355, 2.413, 12.335], [3.104, 3.962, 7.145], [8.112, 5.76, 14.063], [5.39, 8.996, 11.647], [7.952, 4.133, 13.824], [0.195, 7.011, 19.02], [0.565, 0.111, 12.779], [3.329, 1.13, 12.291], [7.246, 3.885, 11.061], [4.598, 0.019, 7.667], [3.506, 0.895, 5.366], [0.924, 6.164, 7.04], [7.426, 4.479, 6.422], [9.435, 8.549, 8.739], [9.59, 6.054, 14.678], [5.957, 10.497, 12.03], [1.912, 10.171, 6.97], [0.801, 6.593, 8.609], [9.848, 1.529, 6.373], [9.487, 10.322, 12.813], [7.902, 7.081, 11.162], [3.828, 8.836, 5.805], [4.384, 2.552, 15.268], [4.62, 3.964, 6.478], [0.924, 1.764, 12.914], [1.18, 5.161, 10.634], [10.468, 7.558, 9.612], [3.237, 8.404, 8.323], [2.883, 3.526, 13.389], [4.231, 5.16, 14.95], [1.254, 7.846, 10.6], [2.904, 10.377, 11.337], [7.57, 10.186, 7.622], [5.553, 3.586, 13.108], [2.565, 8.672, 6.849], [0.28, 4.199, 18.936], [9.697, 3.078, 6.78], [4.299, 3.728, 14.134], [1.654, 6.667, 12.9], [1.878, 6.51, 11.32], [2.15, 1.126, 6.249], [9.974, 0.565, 7.686], [9.91, 5.659, 6.656], [6.497, 2.114, 7.009], [2.668, 4.581, 10.154], [7.138, 0.727, 6.439], [7.086, 3.351, 12.582], [8.919, 4.444, 7.128], [8.658, 4.427, 8.746], [4.135, 9.626, 8.952], [7.282, 4.673, 9.635], [5.251, 8.966, 9.938], [10.254, 5.126, 15.899], [6.092, 4.233, 8.624], [1.281, 10.3, 11.36], [2.488, 2.455, 7.145], [8.942, 10.105, 8.504], [6.124, 3.7, 7.081], [1.508, 7.546, 6.366], [8.492, 1.073, 5.594], [7.054, 6.216, 10.084], [8.669, 0.322, 9.93], [9.432, 6.94, 10.688], [3.309, 4.565, 8.61], [6.03, 0.002, 5.493], [0.724, 1.404, 5.516], [3.383, 5.893, 10.914], [3.628, 2.76, 22.816], [5.378, 3.876, 23.098], [0.131, 5.286, 22.616], [5.371, 5.247, 24.566], [1.998, 6.625, 20.864], [5.663, 3.036, 19.232], [7.251, 5.743, 20.548], [7.131, 1.293, 24.207], [7.128, 0.036, 22.625], [5.307, 4.335, 17.44], [1.877, 10.497, 24.579], [5.271, 7.752, 14.934], [7.125, 8.01, 22.808], [7.271, 4.417, 18.92], [1.819, 9.291, 20.894], [5.135, 1.397, 20.392], [1.893, 7.829, 19.304], [3.609, 0.096, 20.394], [0.055, 5.638, 20.498], [1.794, 2.83, 19.391], [3.616, 5.287, 22.616], [8.993, 3.188, 18.897], [8.882, 3.875, 23.1], [8.875, 5.25, 24.568], [1.936, 1.35, 20.813], [5.536, 4.194, 20.951], [8.883, 10.497, 24.577], [5.378, 10.498, 24.58], [5.376, 9.128, 23.108], [3.631, 5.346, 20.508], [3.625, 0.036, 22.624], [3.677, 9.002, 18.96], [0.13, 2.76, 22.818], [3.622, 6.538, 24.201], [1.878, 3.877, 23.104], [0.243, 0.138, 20.522], [0.13, 0.038, 22.62], [0.124, 8.012, 22.811], [5.382, 2.44, 24.627], [1.87, 7.69, 24.631], [8.878, 6.686, 20.944], [5.367, 9.397, 20.982], [2.548, 3.314, 17.071], [3.629, 1.291, 24.207], [8.916, 4.13, 20.855], [7.476, 1.949, 19.705], [3.687, 3.671, 19.363], [1.881, 2.44, 24.634], [5.376, 7.688, 24.629], [5.372, 1.524, 17.487], [0.764, 9.727, 18.605], [7.123, 6.54, 24.196], [10.372, 1.691, 19.29], [7.121, 5.286, 22.612], [1.529, 7.715, 14.524], [8.876, 9.128, 23.104], [0.13, 1.289, 24.208], [6.497, 9.837, 18.657], [7.595, 0.893, 15.048], [6.95, 0.181, 20.499], [7.132, 2.761, 22.813], [8.872, 7.69, 24.628], [3.025, 1.247, 18.58], [1.819, 4.109, 20.989], [1.874, 9.128, 23.104], [3.624, 8.011, 22.817], [3.701, 9.094, 11.877], [2.999, 6.18, 18.561], [1.875, 5.248, 24.578], [8.879, 2.441, 24.634], [8.859, 9.929, 20.82], [0.124, 6.542, 24.201], [7.324, 8.574, 11.293], [3.311, 7.788, 15.202], [5.451, 8.054, 18.791], [8.656, 9.699, 17.304], [5.14, 6.89, 17.028], [7.212, 6.989, 18.687], [1.214, 9.549, 13.842], [7.827, 1.949, 12.634], [1.252, 5.808, 16.04], [2.821, 0.444, 16.052], [8.989, 2.217, 15.34], [10.479, 0.837, 16.015], [8.981, 5.035, 17.006], [5.908, 9.306, 15.901], [6.929, 5.638, 17.201], [0.306, 8.417, 16.131], [7.881, 0.142, 11.719], [3.488, 5.274, 16.84], [3.6, 1.761, 16.792], [7.866, 6.423, 12.653], [6.983, 6.275, 15.177], [10.367, 9.864, 17.004], [8.25, 2.215, 17.226], [10.381, 3.572, 15.372], [6.878, 0.274, 16.818], [5.237, 6.651, 20.285]]}, "structure_after_r2SCAN": {"cell_angstrom": [10.5, 10.5, 30.0], "elements": "O Si O O O Si Si Si Si O O Si O O O O Si O O O O O O Si O Si O O O O O Si O O O O Si O O Si O O Si O Si Si O O O Si Si Si Si O Si Si O Si O O O Si Si O O O O O O O O O O Hf O O O Hf Hf Hf O O O Hf O O O O Hf Hf Hf Hf O Hf Hf O O O O O Hf Hf O O O Hf Hf Hf O O O O O O O Hf O O O O O O O Hf O O Hf Hf Hf O O Hf O O O O Hf O O O O O O Hf O O Sn O O O O O O O Sn O O O Sn O Sn Sn W O O W O O Sn O", "tags": "10011101111111000001100011010111011110101011100001010001110100000111000122221112212121111111212211222121222122221112111221121212211122112211221211111111111111111111111111", "positions_angstrom": [[5.56, 8.035, 12.885], [4.524, 10.298, 6.029], [1.972, 4.996, 6.575], [3.294, 0.22, 9.781], [2.57, 3.121, 10.777], [2.328, 2.502, 12.276], [3.104, 3.962, 7.145], [8.128, 5.851, 13.908], [5.368, 9.086, 11.611], [7.932, 4.202, 13.772], [0.308, 7.271, 18.693], [0.582, 0.204, 12.733], [3.309, 1.222, 12.279], [7.313, 4.023, 10.993], [4.598, 0.019, 7.667], [3.506, 0.895, 5.366], [0.924, 6.164, 7.04], [7.426, 4.479, 6.422], [9.435, 8.549, 8.739], [9.627, 6.146, 14.452], [5.986, 10.566, 11.987], [1.912, 10.171, 6.97], [0.801, 6.593, 8.609], [9.848, 1.529, 6.373], [9.507, 10.411, 12.819], [7.922, 7.155, 11.043], [3.828, 8.836, 5.805], [4.482, 2.727, 15.04], [4.62, 3.964, 6.478], [0.904, 1.863, 12.873], [1.191, 5.197, 10.621], [10.486, 7.578, 9.592], [3.237, 8.404, 8.323], [2.874, 3.666, 13.266], [4.29, 5.336, 14.702], [1.276, 7.898, 10.568], [2.9, 10.471, 11.315], [7.57, 10.186, 7.622], [5.559, 3.711, 12.884], [2.565, 8.672, 6.849], [0.384, 4.444, 18.595], [9.697, 3.078, 6.78], [4.33, 3.893, 13.915], [1.718, 6.714, 12.844], [1.906, 6.551, 11.264], [2.15, 1.126, 6.249], [9.974, 0.565, 7.686], [9.91, 5.659, 6.656], [6.497, 2.114, 7.009], [2.669, 4.612, 10.123], [7.138, 0.727, 6.439], [7.111, 3.45, 12.463], [8.919, 4.444, 7.128], [8.658, 4.427, 8.746], [4.135, 9.626, 8.952], [7.286, 4.765, 9.564], [5.252, 8.967, 9.939], [10.313, 5.229, 15.663], [6.092, 4.233, 8.624], [1.278, 10.406, 11.304], [2.488, 2.455, 7.145], [8.942, 10.105, 8.504], [6.124, 3.7, 7.081], [1.508, 7.546, 6.366], [8.492, 1.073, 5.594], [7.075, 6.332, 9.932], [8.707, 0.361, 9.917], [9.471, 6.938, 10.673], [3.309, 4.565, 8.61], [6.03, 0.002, 5.493], [0.724, 1.404, 5.516], [3.402, 5.922, 10.866], [3.735, 3.026, 22.477], [5.485, 4.143, 22.759], [0.239, 5.553, 22.277], [5.479, 5.514, 24.228], [2.116, 6.894, 20.535], [5.751, 3.253, 18.934], [7.391, 5.985, 20.237], [7.238, 1.56, 23.868], [7.236, 0.303, 22.286], [5.361, 4.534, 17.162], [1.984, 10.763, 24.24], [5.302, 7.914, 14.811], [7.233, 8.277, 22.469], [7.345, 4.635, 18.616], [1.923, 9.546, 20.553], [5.244, 1.626, 20.102], [2.01, 8.081, 18.97], [3.708, 0.339, 20.074], [0.176, 5.891, 20.155], [1.871, 3.072, 19.081], [3.724, 5.554, 22.277], [9.087, 3.433, 18.508], [8.989, 4.141, 22.762], [8.982, 5.516, 24.229], [2.017, 1.601, 20.507], [5.631, 4.434, 20.63], [8.991, 10.764, 24.238], [5.486, 10.764, 24.242], [5.483, 9.394, 22.769], [3.733, 5.584, 20.179], [3.732, 0.302, 22.285], [3.798, 9.239, 18.646], [0.238, 3.026, 22.479], [3.729, 6.805, 23.862], [1.986, 4.144, 22.765], [0.348, 0.388, 20.172], [0.237, 0.304, 22.281], [0.232, 8.278, 22.472], [5.489, 2.706, 24.288], [1.978, 7.957, 24.292], [9.005, 6.942, 20.624], [5.484, 9.626, 20.644], [2.591, 3.494, 16.798], [3.737, 1.557, 23.868], [9.015, 4.396, 20.496], [7.585, 2.197, 19.376], [3.772, 3.883, 19.069], [1.988, 2.706, 24.295], [5.484, 7.954, 24.29], [5.436, 1.719, 17.232], [0.87, 9.976, 18.261], [7.231, 6.807, 23.858], [10.458, 1.939, 18.948], [7.228, 5.552, 22.273], [1.582, 7.801, 14.418], [8.984, 9.394, 22.765], [0.238, 1.555, 23.869], [6.602, 10.077, 18.375], [7.634, 1.002, 14.767], [7.073, 0.442, 20.181], [7.24, 3.028, 22.474], [8.979, 7.956, 24.289], [3.108, 1.449, 18.31], [1.905, 4.378, 20.654], [1.982, 9.394, 22.765], [3.731, 8.277, 22.478], [3.699, 9.206, 11.888], [3.075, 6.386, 18.25], [1.982, 5.514, 24.239], [8.987, 2.707, 24.295], [8.972, 10.176, 20.504], [0.232, 6.808, 23.862], [7.433, 8.665, 11.237], [3.343, 7.864, 15.178], [5.582, 8.307, 18.541], [8.705, 9.907, 17.048], [5.263, 7.095, 16.843], [7.347, 7.232, 18.408], [1.281, 9.647, 13.762], [7.903, 2.069, 12.505], [1.298, 5.925, 15.816], [2.912, 0.609, 15.797], [9.025, 2.354, 14.955], [10.5, 0.942, 15.649], [9.044, 5.154, 16.773], [5.933, 9.513, 15.687], [6.98, 5.845, 16.973], [0.257, 8.48, 15.914], [7.914, 0.185, 11.685], [3.522, 5.437, 16.565], [3.669, 1.943, 16.532], [7.794, 6.425, 12.493], [7.042, 6.451, 15.005], [10.403, 10.011, 16.693], [8.304, 2.395, 16.875], [10.447, 3.682, 15.148], [6.948, 0.496, 16.544], [5.342, 6.879, 19.981]]}, "run_times": ["melt and quench of 2 cells with the learned potential PET-MAD, 64 runs (170 atoms): 2,104 to 5,144 s each on 4 vCPUs (AMD EPYC, Intel Xeon).", "r²SCAN relaxation, 128 runs (170 atoms): 124 to 938 s each on 16 vCPUs (AMD EPYC, Intel Xeon).", "HSE06 single point, 3 runs (170 atoms): 432 to 1,078 s each on 16 vCPUs (AMD EPYC, Intel Xeon)."]}